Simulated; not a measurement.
{"formula": "VB3", "space_group": "C2/m", "property": "optical response and colour of a metal", "method": {"name": "r²SCAN", "program": "dft", "known_error": "In our tests on 21 metals, its reflectance near 633 nm missed the measured one by 4 percentage points in the median, but by 19 to 28 in copper, TiN and AuAl₂, and in an earlier test by 38 in VN."}, "notes": ["The spectrum is that of independent particles, without local fields or spin–orbit coupling. The free electrons' damping isn't calculated, but taken as 0.1 eV. The transitions between bands are smeared by 0.1 eV, and their lifetimes, which would smooth peaks and dips, are left out.", "A reflectance is a flat surface's at normal incidence, and the colour is that of its mirror reflection in daylight. They and ε are means over polarisations. The film is free-standing and has that mean ε, and the sunlight is AM1.5G. The sphere is far smaller than the wavelength, and a value for a range is a mean over photon energy.", "The lowest plasmon is taken as the first energy at which ε₁ rises through zero with an ε₂ under 2, or under 5 if that zero is sharp."], "structure": {"cell": {"a": 7.586, "b": 2.942, "c": 5.89, "beta": 110.31}, "sites": [["V", "4i", 0.1914, 0, 0.1668], ["B", "4i", 0.0554, 0, 0.7162], ["B", "4i", 0.19, 0, 0.5257], ["B", "4i", 0.462, 0, 0.1229]], "relaxed_in": "r²SCAN", "starting_structure": "a calculated one from the Open Quantum Materials Database"}, "values": {"unscreened_plasma_energy_of_free_electrons_eV": 3.1, "least_unscreened_plasma_energy_over_polarisations_eV": 2.27, "polarisation_of_plasmon_and_onset": "in the direction in which the crystal conducts best", "lowest_plasmon_eV": null, "interband_onset_eV": null, "reflectance_percent": {"450 nm": 48, "550 nm": 52, "633 nm": 53, "650 nm": 53}, "permittivity_at_633_nm": {"ε1": 6.3, "ε2": 26}, "interband_ε2": {"0.5 eV": 34, "0.75 eV": 25, "1 eV": 25, "1.25 eV": 31, "1.5 eV": 28, "2 eV": 25, "3 eV": 17, "5 eV": 10}, "colour_CIELAB": {"L*": 77, "a*": 0, "b*": 4, "C*": 4}, "sunlight_absorbed_by_an_opaque_piece_percent": 46, "daylight_through_a_10_nm_film_percent": 20, "width_of_hyperbolic_range_eV": 0.0, "absorption_of_a_small_sphere_in_water_um2_per_um3": {"400 to 700 nm": 11, "700 to 1350 nm": 4.1}, "mean_interband_ε2_from_800_to_2500_nm": 28}, "ground_state": {"method": "r²SCAN", "program": "dft", "energy_above_hull_meV_per_atom": 35, "magnetic_order": "none"}, "notes_on_the_results": {"notes": ["The free electrons' plasma energy is 3.10 eV (4.0 along c, 2.8 along b and 2.3 perpendicular to the bc plane). The plasmon is given for light polarised in the direction in which the crystal conducts best. That polarisation's ε₁ first rises through zero at 0.71 eV, but with an ε₂ of 24 that is too damped to count as a plasmon. That polarisation has no plasmon up to 24 eV.", "Up to 8 eV, the mean ε₂ of the transitions between bands has a local peak of 32 at 1.3 eV. For light polarised in the direction in which the crystal conducts best, the ε₂ of the transitions between bands is already over 1 at 0.3 eV, the lowest energy that is looked at, so no onset is given.", "At 633 nm, by axis, ε is 3.8 + 41i at 22° from c, 4.6 + 17i along b and 11 + 20i at 42° from a. Depending on the polarisation, the reflectance runs from 47 to 63%, a contrast of 16 points.", "The absorption of a small sphere of it in water has no strong, clear peak between 0.5 and 5 eV, but rises to 43 μm² per μm³ by 5 eV. The sphere's plasmon needs ε₁ near −3.5 and a small ε₂.", "From 2.04 eV to 4.65 eV, ε₁ is negative for one polarisation and positive for another, and that is the widest of several such stretches. But to count as hyperbolic it has to be larger in size than ε₂ in both, and no such range is 0.05 eV wide. Within that stretch it comes nearest at 3.93 eV, where ε is −3.0 + 12i at 28° from a and 2.9 + 11i along b."]}, "run_times": {"this_property": ["r²SCAN single point with independent-particle optics (8 atoms, 972 k-points, 34 empty bands): 5.7 min on 4 vCPUs (AMD EPYC)."]}}